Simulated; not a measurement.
{"formula": "Sc3SiSe2", "space_group": "C2/c", "property": "Raman spectrum", "method": {"name": "harmonic modes at Γ, from force constants by perturbation theory in r²SCAN", "program": "The DFT code, with our own scripts for the modes and their symmetries", "known_error": "In our tests on 8 metals, half of 23 measured Raman lines were met within 2.1%, but three were 13 to 15% off."}, "notes": ["Only a few kinds of bond are examined in naming a mode's motion, so it may also stretch others.", "The lines' areas aren't calculated.", "The k-points can move a metal's low modes far: in our tests a denser mesh raised one by half in one metal, and made a large imaginary one real in another."], "caution": "Some of these results are doubtful; see the notes after them.", "structure": {"cell": {"a": 6.743, "b": 11.587, "c": 6.688, "beta": 109.72}, "sites": [["Sc", "4c", 0.25, 0.25, 0], ["Sc", "8f", 0.2329, 0.0778, 0.4995], ["Si", "4e", 0, 0.9133, 0.25], ["Se", "4e", 0, 0.2538, 0.25], ["Se", "4e", 0, 0.5826, 0.25]], "relaxed_in": "r²SCAN", "starting_structure": "a calculated one from the Alexandria database"}, "values": {"lines_allowed_by_symmetry": 15, "strongest_line_cm-1": null, "strongest_line_percent_of_area": null, "strongest_line_efficiency_1e-9_per_cm_per_sr": null, "total_efficiency_1e-9_per_cm_per_sr": null, "lines": [{"frequency_cm-1": 120, "symmetry": "Bg", "kinetic_energy_and_motion": "Se 56%, Sc 38%"}, {"frequency_cm-1": 128, "symmetry": "Bg", "kinetic_energy_and_motion": "Se 62%, Sc 37%"}, {"frequency_cm-1": 134, "symmetry": "Ag", "kinetic_energy_and_motion": "Se 70%, Sc 29%"}, {"frequency_cm-1": 155, "symmetry": "Bg", "kinetic_energy_and_motion": "Se 71%, Sc 25%"}, {"frequency_cm-1": 160, "symmetry": "Ag", "kinetic_energy_and_motion": "Se 94%"}, {"frequency_cm-1": 167, "symmetry": "Bg", "kinetic_energy_and_motion": "Se 51%, Sc 41%"}, {"frequency_cm-1": 170, "symmetry": "Bg", "kinetic_energy_and_motion": "Se 73%, Sc 23%; stretches Sc–Se"}, {"frequency_cm-1": 190, "symmetry": "Ag", "kinetic_energy_and_motion": "Sc 80%"}, {"frequency_cm-1": 198, "symmetry": "Bg", "kinetic_energy_and_motion": "Sc 50%, Se 47%; stretches Sc–Se"}, {"frequency_cm-1": 209, "symmetry": "Bg", "kinetic_energy_and_motion": "Sc 60%, Se 38%; stretches Sc–Se"}, {"frequency_cm-1": 213, "symmetry": "Ag", "kinetic_energy_and_motion": "Sc 92%"}, {"frequency_cm-1": 232, "symmetry": "Ag", "kinetic_energy_and_motion": "Sc 81%, Se 19%; stretches Sc–Se"}, {"frequency_cm-1": 320, "symmetry": "Bg", "kinetic_energy_and_motion": "Si 89%; stretches Sc–Si"}, {"frequency_cm-1": 326, "symmetry": "Ag", "kinetic_energy_and_motion": "Si 87%; stretches Sc–Si"}, {"frequency_cm-1": 347, "symmetry": "Bg", "kinetic_energy_and_motion": "Si 84%, Sc 16%; stretches Sc–Si"}], "optical_modes_by_where_symmetry_allows_them": {"Raman": "6Ag + 9Bg", "infrared": "8Au + 10Bu"}}, "ground_state": {"method": "r²SCAN", "program": "dft", "energy_above_hull_meV_per_atom": 0, "magnetic_order": "none"}, "notes_on_the_results": {"notes": ["In r²SCAN the crystal has no gap, so any laser would be in resonance.", "A separate calculation of its harmonic spectrum, by frozen waves, found no imaginary mode at its own wavevectors."]}, "run_times": {"this_property": ["r²SCAN DFPT Γ-point phonons with their ground state (12 atoms, 448 k-points): 82 min on 16 vCPUs (Intel Xeon)."]}}